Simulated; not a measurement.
{"formula": "CsPdCr2O8", "space_group": "P-3", "property": "magnetic ground state among collinear orders", "method": {"name": "r²SCAN", "program": "dft", "known_error": "On insulators without a U in our tests, it told rightly whether a magnet has a net moment or is an antiferromagnet in 124 of 135, missed measured ordered moments by 0.4 μB on average, and gave an order to 9 of 22 that really have none. Its competing phases and elements may have used any of our builds. Put on one zero, their energies agreed within 0.13 meV per atom in nine of ten, but about one magnetic run in fifty ended in another state."}, "notes": ["The moments are spins alone, and a site's is that within a sphere whose radius is about 0.4 of its atom's shortest bond.", "A label such as O2 counts that element's sites, in the structure's order.", "The nearest spins form triangles, whose three spins can't all be opposed. So a non-collinear order, which this search leaves out, may be lower."], "caution": "Some of these results are doubtful; see the notes after them.", "values": {"magnetic_order": "antiferromagnetic", "kind_of_order_is_decided_in_this_method": true, "net_moment_μB_per_formula_unit": 0.0, "site_moments_μB": {"Pd": [0.48, -0.48], "Cr": [0.03, -0.03], "O2": [0.03, -0.03]}, "list_of_orders_from_another_structure_or_filling": [{"order": "the ground state's order (spins opposed in none of the Pd–Pd pairs at 5.11 Å, all at 5.15 Å and none at 8.52 Å)", "energy_meV_per_magnetic_atom": -5.2}, {"order": "spins opposed in all of the Pd–Pd pairs at 5.11 Å, none at 5.15 Å and none at 8.52 Å", "energy_meV_per_magnetic_atom": -2.8}, {"order": "spins opposed in all of the Pd–Pd pairs at 5.11 Å, all at 5.15 Å and none at 8.52 Å", "energy_meV_per_magnetic_atom": -2.2}, {"order": "spins opposed in none of the Pd–Pd pairs at 5.11 Å, none at 5.15 Å and all at 8.52 Å", "energy_meV_per_magnetic_atom": 0.0}, {"order": "parallel spins", "energy_meV_per_magnetic_atom": 0}]}, "structure": {"cell": {"a": 5.157, "c": 8.524}, "sites": [["Cs", "1a", 0, 0, 0], ["Pd", "1b", 0, 0, 0.5], ["Cr", "2d", "1/3", "2/3", 0.2983], ["O", "2d", "1/3", "2/3", 0.11], ["O", "6g", 0.0498, 0.3401, 0.3571]], "relaxed_in": "r²SCAN", "starting_structure": "a calculated one from the Alexandria database"}, "ground_state": {"method": "r²SCAN", "program": "dft", "energy_above_hull_meV_per_atom": 18}, "notes_on_the_results": {"notes": ["By their coarse meshes of k-points, the list's energies can be several meV off.", "The runs in the list of orders had another structure, spin state or filling of the orbitals than the ground state, so their energies don't measure the coupling of its spins.", "Spins are opposed in 2/3 of the Pd–Pd pairs at 5.16 Å. The spins form alternating (100) layers, 4.5 Å apart.", "This is the lowest state found from 28 collinear starts. The list's distances and energies, per Pd, are from rougher runs with fewer k-points, on one structure close to the final one. With the two compared states relaxed and with the full k-points, this state lies 5.2 meV per Pd below parallel spins.", "Parallel spins gain 68 meV per Pd on leaving the crystal's symmetry, under which the electrons share a degenerate level's orbitals equally. That comes from filling some of those orbitals rather than others, together with the distortion, and mostly from the filling if the atoms hardly move. The comparison of the orders allows for it.", "A distortion to a lower symmetry strains the crystal by up to 2.1% and shifts atoms by up to 0.08 Å, which is averaged out in the structure that is given. Before that averaging, Pd has 6 O (2 at 1.98, 2 at 1.99 and 2 at 2.16 Å).", "Without a U, the gap in r²SCAN of a compound with moments on an open d shell can be several times too narrow."]}}